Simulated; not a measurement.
{"formula": "Na2MgBr4", "space_group": "Cmmm", "property": "spin–orbit splittings at the band edges", "method": {"name": "r²SCAN with spin–orbit coupling", "program": "dft", "known_error": "In our tests on 11 semiconductors with no atom heavier than tellurium, r²SCAN's split-off energies were typically 5% under the measured ones (in Carrier and Wei, arXiv:cond-mat/0403409), while its gaps are usually too narrow, and its spin splittings have had only one test against measurement (Sakano et al., arXiv:1205.3005)."}, "notes": ["The bands, and so the gap, were made self-consistent with spin–orbit coupling, with no atom moved.", "The crystal has an inversion, which with time reversal keeps every level twofold, so no band's spins are split.", "The remaining notes are on the crystal's structure and ground state.", "The gap of a halide in r²SCAN+rVV10 is typically 25 to 35% too narrow, by our tests."], "caution": "Some of these results are doubtful; see the notes after them.", "values": {"r²SCAN_gap_without_the_coupling_eV": 5.06, "r²SCAN_gap_with_the_coupling_eV": 4.93, "valence_top_at": "Γ", "conduction_bottom_at": "Γ", "valence_spin_splitting_meV": 0, "valence_spin_splitting_coefficient_α_eV_Å": 0, "conduction_spin_splitting_meV": 0, "conduction_spin_splitting_coefficient_α_eV_Å": 0}, "structure": {"cell": {"a": 8.37, "b": 11.615, "c": 3.979}, "sites": [["Na", "4e", 0.25, 0.25, 0], ["Mg", "2c", 0.5, 0, 0.5], ["Br", "4g", 0.2785, 0, 0], ["Br", "4j", 0, 0.2689, 0.5]], "relaxed_in": "r²SCAN+rVV10", "starting_structure": "a calculated one, made by putting other elements into a structure from the Materials Project or the Crystallography Open Database and relaxing it with the learned potential PET-OMat"}, "ground_state": {"method": "r²SCAN+rVV10", "program": "dft", "energy_above_hull_meV_per_atom": 12, "magnetic_order": "none"}, "notes_on_the_results": {"notes": ["Without the coupling, the valence edge at Γ has three levels within 131 meV. With it, the second pair of levels there lies 83 meV lower than the first, and the third 321 meV lower. The closest fit to one threefold level has a split-off energy of 265 meV. That doesn't count as a value, since without the coupling another level lies only 193 meV beyond them, and may be among those pairs.", "Without the coupling, the conduction edge isn't a threefold level that lies clear of the other bands, so it gets no split-off energy.", "The remaining notes are on the crystal's structure and ground state.", "Only estimates put some other structures of this formula higher, so one may still be lower. They rest partly on a stored DFT result in the DFT code's r²SCAN, shifted by a fit to the scale of the DFT code's r²SCAN+rVV10, and partly on a structure that a learned potential relaxed, and DFT didn't."]}, "run_times": {"this_property": ["r²SCAN single point, 2 runs (7 atoms): 7 s (54 k-points) and 9 s (224 k-points) on 4 vCPUs (AMD EPYC).", "r²SCAN single point with band energies, 2 runs (7 atoms, 54 k-points): 4 s (bands at 4 k-points) and 10 s (bands at 72 k-points) on 4 vCPUs (AMD EPYC).", "r²SCAN+SOC single point with band energies (7 atoms, 54 k-points, with a search for the band edges over many further k-points): 5 s on 16 vCPUs (AMD EPYC).", "Together these used 3.3 vCPU-minutes."]}}